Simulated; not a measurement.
{"formula": "Sb2S3", "space_group": "C2/m", "property": "barrier to an ion's migration", "of": {"ion": "S", "charge": -2, "mechanism": "vacancy", "path": "the easiest"}, "method": {"name": "r²SCAN+rVV10 in a supercell, on paths from nudged elastic bands in the learned potential PET-MAD", "program": "The DFT code, with UPET 0.3.1 and ASE 3.30 for the paths", "known_error": "For doubly charged ions in crystals without moments we have compared only four barriers with measurements, which plain r²SCAN missed by 0.1 to 0.3 eV, three of them too low."}, "notes": ["The values leave out spin–orbit coupling.", "The remaining notes are on the crystal's structure and ground state.", "The gap in r²SCAN+rVV10 is typically 20 to 30% too narrow, by our tests."], "caution": "The crystal's structure or ground state is in some doubt; see the notes after the results.", "values": {"barrier_eV": null}, "structure": {"cell": {"a": 14.374, "b": 3.793, "c": 9.482, "beta": 97.82}, "sites": [["Sb", "4i", 0.0068, 0, 0.2928], ["Sb", "4i", 0.2461, 0, 0.6832], ["S", "4i", 0.1509, 0, 0.1715], ["S", "4i", 0.3533, 0, 0.5034], ["S", "4i", 0.4301, 0, 0.1468]], "relaxed_in": "r²SCAN+rVV10", "starting_structure": "a guess, made by putting other elements into another crystal's structure, and relaxing or resizing it with learned potentials"}, "ground_state": {"method": "r²SCAN+rVV10", "program": "dft", "energy_above_hull_meV_per_atom": 41, "magnetic_order": "none"}, "notes_on_the_results": {"notes": ["No barrier is given, since with the charge of S as a simple ion, the vacancy's supercell has no gap left, so either that isn't its charge or the supercell is too small.", "The search ran in the learned potential PET-MAD, in a supercell of 50 atoms that repeats every 9.5 Å, with the crystal's lattice held. The vacancy is made by removing S²⁻, against a uniform background charge.", "As the potential relaxes it in this supercell, without DFT, the vacancy is lowest at S3. It is 0.47 eV higher at S2 and 0.58 eV higher at S1 (1 atom of Sb has moved 1.7 Å). In r²SCAN+rVV10, S3 is the lowest, and S1 is 0.65 eV higher and S2 is 2.02 eV higher.", "Energies are counted from the vacancy's lowest form, and the potential's values, in the same supercell, are in brackets. Those values and all of the potential's other figures below come from structures that the potential relaxed and DFT didn't. The vacancy's hop calculated in r²SCAN+rVV10 is one from S3 to S1, of 3.68 Å, with its saddle at 1.12 eV (1.03).", "The potential's own energies, on structures that it relaxed and DFT didn't, give 1.03 eV in this supercell. Taken as they stand, DFT's give a path along b at 1.12 eV. That figure fails a check, so it may be far off, and doesn't count as a value.", "In the supercell the potential has 1.03 eV for the saddle that limits its own easiest path, and on the same structures, with no atom moved, a second potential, PET-OMat, has 0.89 eV.", "The remaining notes are on the crystal's structure and ground state.", "Started from a learned potential's guess instead, DFT relaxes the crystal into another form, with space group C2/m and 24.91 Å³ per atom, which is 13 meV per atom lower.", "The crystal lies 41 meV per atom above another structure of this formula, one from the Materials Project in space group Pnma."]}, "run_times": {"this_property": ["The learned potential PET-MAD, relaxations and nudged elastic bands for a vacancy's hops, then single points of the smaller cell in PET-OMat (49 atoms, at least 9 paths, minima and saddles relaxed again with 299 atoms): 23 min on 16 vCPUs (AMD EPYC).", "The learned potential PET-MAD, finite-difference Hessian to precondition DFT's steps, 4 runs (49 atoms): 25 to 33 s each on 4 vCPUs (AMD EPYC), summing to 2.0 min.", "r²SCAN+rVV10 single point, 9 runs (49 atoms, 1 k-point, charged cell): 13 to 20 s each on 4 vCPUs (AMD EPYC), summing to 2.5 min.", "Together these used 6.5 vCPU-hours."]}}